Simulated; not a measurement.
{"formula": "Tl3Cd2MnF9", "space_group": "P-3m1", "property": "refractive index and optical absorption", "method": {"name": "r²SCAN+U by independent particles, moved to HSE06's gap, without excitons, local fields, phonons or spin–orbit coupling", "program": "dft", "known_error": "We have no test on magnets, and in our tests on 54 other crystals with direct gaps over 1.2 eV, it missed the refractive index measured below the gap by 3% on average."}, "notes": ["In a magnet one shift for all transitions is crude, and those within an ion's own shell, which colour many such crystals, are missing. If p, d or f levels of Tl form a band edge, spin–orbit coupling mixes them, which can brighten a weak or forbidden transition, though not one that parity forbids.", "Spin–orbit coupling, which is left out, narrows the band gap by an estimated 0.17 eV, and may move the onsets by as much.", "The onsets share the error of HSE06's gap. In our tests on 44 magnetic insulators of 3d metals, HSE06 missed the measured gap, mostly an edge of absorption, by 0.7 eV on average, and was usually too wide.", "The remaining notes are on the crystal's structure and ground state.", "In our tests on five chlorides and bromides, the gap in r²SCAN with a U was up to 1.5 eV too narrow. We have tested no fluoride, whose gap may be several eV too narrow.", "With spin–orbit coupling a gap in r²SCAN+U is usually too narrow, so it needn't be nearer the real one than the gap without.", "r²SCAN+U can choose the wrong magnetic order, or give one to a crystal that really has none."], "caution": "Some of these results are doubtful; see the notes after them.", "values": {"refractive_index_at_long_wavelengths": 1.76, "electronic_permittivity": 3.11, "refractive_index_at_589_nm": 1.8, "birefringence_at_long_wavelengths": 0.001, "birefringence_at_589_nm": 0.001, "abbe_number": 32, "onset_of_direct_absorption_at_1_per_μm_eV": 3.98, "onset_above_band_gap_eV": 0.47, "onset_of_direct_absorption_at_10_per_μm_eV": 5.69, "direct_absorption_at_589_nm_per_μm": 0, "efficiency_of_an_ideal_solar_cell_0.5_μm_thick_by_direct_absorption_percent": 0.1}, "structure": {"cell": {"a": 6.153, "c": 7.534}, "sites": [["Tl", "1a", 0, 0, 0], ["Tl", "2d", "1/3", "2/3", 0.3301], ["Cd", "2d", "1/3", "2/3", 0.8254], ["Mn", "1b", 0, 0, 0.5], ["F", "3e", 0.5, 0, 0], ["F", "6i", 0.1615, 0.8385, 0.6605]], "relaxed_in": "r²SCAN+U (U = 1.7 eV on Mn)", "starting_structure": "a calculated one from the Alexandria database"}, "ground_state": {"method": "r²SCAN+U", "program": "dft", "energy_above_hull_meV_per_atom": 3, "magnetic_order": "antiferromagnetic"}, "notes_on_the_results": {"notes": ["Every transition is moved up by 0.94 eV, which makes the least direct gap 3.60 eV, as in HSE06. The band gap in HSE06 is 3.51 eV, and without phonons nothing is absorbed between the two.", "The transition across r²SCAN+U's least direct gap is forbidden or nearly so: its Kane energy 2|p|²/m is under 0.01 eV. The first transition at that point whose mean Kane energy is 1 eV or more lies 2.00 eV higher.", "Direct absorption that is under 1 per μm, but can still matter in a thick piece, begins at the least direct gap of 3.60 eV.", "The polarisations' onsets lie close together: their spread, from where one reaches 1 per μm to where all do, is 0.07 eV.", "Up to 11 eV, the mean ε₂, smoothed by 0.1 eV, has 5 peaks, of which the lowest in energy and the most prominent are 0.52 at 4.6 eV, 3.8 at 7.1 eV, 4.0 at 8.1 eV and 4.8 at 9.2 eV.", "The order of its spins splits polarisations that the given structure makes alike, so the spread of the onsets is unsure, and the birefringence may owe something to that order.", "The remaining notes are on the crystal's structure and ground state.", "The ground state's band edges weren't searched for again with spin–orbit coupling, so its gap with that may be too wide."]}, "run_times": {"this_property": ["HSE06 single point with band energies (30 atoms, 24 k-points, bands at 4 k-points, spin-polarised): 4.0 min on 32 vCPUs (Intel Xeon).", "r²SCAN+U single point with independent-particle optics (30 atoms, 72 k-points, 267 bands, k·p interpolation between the k-points, spin-polarised): 2.2 min on 16 vCPUs (Intel Xeon).", "r²SCAN+U single point with independent-particle optics (30 atoms, 72 k-points, 1 k-point for the optics, 60 empty bands, spin-polarised): 54 s on 16 vCPUs (Intel Xeon).", "Together these used 3.0 vCPU-hours."]}}